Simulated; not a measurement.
{"formula": "FeSO4·H2O", "space_group": "C2/c", "property": "relaxed structure and formation energy", "method": {"name": "r²SCAN+U (U = 2.5 eV on Fe)", "program": "dft", "known_error": "On oxides and halides with a U in our tests, it missed measured formation enthalpies by 0.03 eV per atom and volumes by 1% on average. Its competing phases and elements may have used any of our builds. Put on one zero, their energies agreed within 0.13 meV per atom in nine of ten, but about one magnetic run in fifty ended in another state."}, "notes": ["The hull is built from a list of measured and predicted phases of these elements, in the same method. Most of those were relaxed by a learned potential and then loosely by DFT, which in a few left the potential's cell as it was.", "The energies of the metals with a U, and of O₂, F₂ and Cl₂, each have a shift that is fitted to measured formation enthalpies.", "The formation energy leaves out zero-point energy, which matters with so much hydrogen.", "A label such as O1 counts that element's sites, in the structure's order.", "The formation energy is relative to Fe's fitted energy, H₂ molecules, orthorhombic S₈ and O₂'s fitted energy.", "Our list of phases has no other structure of this formula, so none was compared.", "Its gap is called direct or indirect in the zone of the magnetic cell, which is twice as large as the crystal's primitive cell and folds its bands.", "In our tests on oxides, the gap in r²SCAN with a U missed measured ones by 0.5 eV on average, and was about as often too wide as too narrow.", "r²SCAN+U can choose the wrong magnetic order, or give one to a crystal that really has none."], "caution": "Some of these results are doubtful; see the notes after them.", "values": {"formation_energy_eV_per_atom": -1.484, "energy_above_hull_meV_per_atom": 0, "band_gap_eV": 3.67, "gap_is_direct": true, "least_direct_gap_eV": 3.67, "density_g_per_cm3": 3.07, "volume_Å3_per_atom": 10.21, "magnetic_order": "antiferromagnetic", "kind_of_order_is_decided_in_this_method": true, "net_moment_μB_per_formula_unit": 0.0, "dimensions_of_bonding": 3, "is_polar": false, "nearest_neighbours_Å": {"H–O": 0.98, "S–O": 1.47, "Fe–O": 2.06}, "neighbours": {"Fe": "6 O (2 at 2.06, 2 at 2.12 and 2 at 2.23 Å) [FeO₆ octahedron, angles 86 to 94°]", "H": "1 O at 0.98 Å, facing 1 O at 1.78 Å (O–H···O 156°)", "S": "4 O (2 at 1.47 and 2 at 1.50 Å)", "O1": "2 H at 0.98 Å (109° apart) and 2 Fe at 2.23 Å (Fe–O–Fe 121°)", "O2": "1 S at 1.47 Å and 1 Fe at 2.12 Å (S–O–Fe 136°)", "O3": "1 S at 1.50 Å and 1 Fe at 2.06 Å (S–O–Fe 132°)"}, "shortest_distances_of_other_pairs_Å": {"Fe–Fe": 3.88}, "lowest_mixture_of_other_formulas": [{"formula": "FeSO4", "space_group": "Cmcm", "share_of_atoms": 0.5, "formation_energy_eV_per_atom": -1.642, "structure_is_from": "the Materials Project"}, {"formula": "FeSO4·4H2O", "space_group": "P2_1/c", "share_of_atoms": 0.5, "formation_energy_eV_per_atom": -1.287, "structure_is_from": "the Materials Project"}], "energy_above_that_mixture_meV_per_atom": -19}, "measured": ["Measured at 298 K: a = 7.116 Å, b = 7.518 Å, c = 7.599 Å and β = 116.31° (Kaduk, Acta Crystallographica B, 2002; COD 2103101). The relaxed volume is 0.9% larger. In the measured cell, the relaxed fractional coordinates put every atom but H within 0.17 Å of its measured place, and every H within 0.28 Å. A measured place of H is often rough, above all where it was found with X-rays, which hardly see H and put it too near the atom that it is bonded to.", "The measured bulk modulus is about 45 GPa, by compression (quoted by Wildner et al., IUCrJ, 2022).", "The measured pressure of the first change of structure is 6.15 GPa, to a triclinic structure (quoted by Wildner et al., IUCrJ, 2022).", "The measured linear thermal expansion is (15.5 ± 1.6) × 10⁻⁶/K, at 293 K, by x-ray diffraction, on a single crystal (Wildner et al., IUCrJ, 2022).", "Measured: density 2.97 g/cm³ (monoclinic).", "Measured: density 2.97 g/cm³ (szomolnokite, 298 K).", "Measured: formation enthalpy -1243 kJ/mol for FeH2SO5, or -1.432 eV/atom (298.15 K, compiled experimental value).", "Measured: formation enthalpy -1243 kJ/mol for FeH2SO5 (298.15 K, compiled experimental value).", "Measured: formation enthalpy -1243.7 kJ/mol for FeSO4(H2O) (298 K).", "Measured: volume 10.12 Å³/atom (193 K, diffraction).", "Measured: volume 10.10 Å³/atom (113 K, diffraction).", "Measured: volume 10.12 Å³/atom (diffraction)."], "structure": {"cell": {"a": 6.983, "b": 7.675, "c": 7.635, "beta": 116.04}, "sites": [["Fe", "4c", 0.25, 0.25, 0], ["H", "8f", 0.0859, 0.033, 0.7073], ["S", "4e", 0, 0.4097, 0.25], ["O", "4e", 0, 0.8923, 0.25], ["O", "8f", 0.0158, 0.3014, 0.0986], ["O", "8f", 0.1925, 0.4759, 0.8383]], "relaxed_in": "r²SCAN+U (U = 2.5 eV on Fe)", "before_relaxation": {"source": "a measured one from the Crystallography Open Database", "space_group": "C2/c", "cell": {"a": 7.116, "b": 7.518, "c": 7.599, "beta": 116.31}, "sites": [["Fe", "4c", 0.25, 0.25, 0], ["H", "8f", 0.0475, 0.0166, 0.6871], ["S", "4e", 0, 0.3962, 0.25], ["O", "4e", 0, 0.8989, 0.25], ["O", "8f", 0.0289, 0.2839, 0.1058], ["O", "8f", 0.1868, 0.4918, 0.8499]]}}, "notes_on_the_results": {"notes": ["DFT reaches this structure both by itself and after a learned potential has taken the relaxation's first steps. No distortion of lower symmetry was looked for, except any that an order of spins or orbitals brings, so the crystal may be unstable against one.", "Through its 6 O, Fe shares corners with 2 Fe (Fe–O–Fe 121°) and 4 S. Through its 4 O, S shares corners with 4 Fe.", "The relaxed crystal is itself among the listed phases, and the Materials Project or the COD lists a sample in its space group.", "Occupations of the d shells' natural orbitals, out of 1 for each spin, with U = 2.5 eV on Fe: Fe, majority 1.00 × 3, 0.99 × 2 and minority 0.99, 0.11, 0.07, 0.03, 0.02.", "The electrons with a U may settle in several states, and this is the lowest that a search found in this cell."]}, "run_times": {"relaxation_and_ground_state": ["r²SCAN+U single point, 13 runs: from 10 s (18 atoms, 63 k-points, light settings) to 26 s (18 atoms, 63 k-points, spin-polarised) on 4 vCPUs (AMD EPYC), summing to 3.9 min.", "r²SCAN+U single point, 11 runs (spin-polarised): from 8 s (18 atoms, 63 k-points, light settings) to 28 s (36 atoms, 36 k-points, light settings) on 16 vCPUs, summing to 2.9 min.", "r²SCAN+U search for the lowest filling of the orbitals, 3 runs (spin-polarised, light settings): from 20 s (36 atoms, 8 k-points) to 88 s (18 atoms, 18 k-points) on 4 vCPUs (AMD EPYC), summing to 3.2 min.", "r²SCAN+U relaxation, 2 runs (18 atoms, spin-polarised): 12 s (32 k-points, 8 steps) and 14 s (48 k-points, 7 steps) on 16 vCPUs (AMD EPYC).", "r²SCAN+U single point with band energies, 2 runs (36 atoms, 120 k-points, spin-polarised): 25 s (bands at 32 k-points) and 36 s (bands at 76 k-points) on 16 vCPUs (AMD EPYC).", "Together these used 97 vCPU-minutes."]}}